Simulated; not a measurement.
{"material": "amorphous Si₆₃N₂₇C₁₀ at 2.537 g/cm³", "nominal_atomic_percent": {"C": 10.0, "N": 27.0, "Si": 63.0}, "how_its_cells_were_made": "Learned potentials (NEPs) cooled 6 melts of about 100 atoms (starting temperature 3400 to 3900 K) at 7.4 to 8.5 K/ps, at the stated density. Of several coolings of each, the amorphous one of lowest energy was annealed by the learned potential PET-MAD. The amorphous ones were 2 from NEP89 and 4 from the NEP fitted to PBEsol. VASP, in r²SCAN+rVV10 without spin, then relaxed each glass's atoms at 0 K. Springs hindered gas molecules from forming while it was hot. The density is an input. So fast a quench leaves far more dangling bonds than a real film has, and the composition may really crystallise or unmix.", "cell": "Number 6 of 6. One cell's values scatter about the glass's.", "atoms_in_the_cell": {"C": 10, "N": 28, "Si": 65}, "structure": {"method": "A learned potential's quench, last relaxed in r²SCAN+rVV10 by our DFT code.", "cubic_cell_side_angstrom": 11.523, "positions_angstrom": {"C": [[6.34, 9.44, 8.58], [10.9, 5.08, 1.62], [3.81, 5.09, 8.6], [3.8, 5.44, 7.28], [6.83, 3.7, 10.78], [0.4, 7.53, 6.28], [6.97, 8.81, 9.91], [6.63, 7.69, 3.58], [8.76, 2.82, 6.07], [10.13, 5.67, 2.6]], "N": [[6.9, 7.83, 6.17], [11.5, 8.24, 3.43], [3.58, 10.32, 7.35], [9.4, 7.58, 4.6], [3.37, 3.18, 5.56], [7.11, 10.47, 2.1], [8.04, 5.32, 5.14], [2.1, 5.53, 4.54], [3.89, 4.03, 11.42], [7.79, 6.41, 10.18], [4.12, 7.63, 5.43], [3.46, 3.76, 2.71], [8.1, 1.17, 0.32], [9.29, 10.6, 0.29], [3.92, 7.09, 2.69], [4.87, 5.12, 4.48], [9.01, 8.13, 8.0], [5.07, 6.34, 10.75], [4.07, 10.17, 10.21], [3.82, 7.86, 8.56], [10.87, 4.77, 5.18], [5.98, 3.47, 6.55], [10.01, 8.18, 10.64], [5.72, 5.21, 1.76], [6.4, 7.82, 1.01], [1.73, 8.14, 6.67], [0.15, 9.46, 0.97], [9.09, 8.43, 1.89]], "Si": [[6.89, 10.63, 9.94], [0.59, 5.93, 5.24], [5.04, 0.05, 10.88], [4.37, 0.25, 6.63], [2.72, 1.94, 6.6], [0.71, 4.3, 9.2], [11.46, 11.28, 7.21], [5.62, 6.88, 2.24], [10.02, 7.46, 2.97], [7.58, 4.24, 6.51], [4.59, 4.3, 6.01], [10.19, 10.75, 5.26], [10.59, 7.29, 7.8], [6.7, 2.38, 2.85], [7.91, 4.83, 9.45], [11.08, 2.59, 10.35], [5.66, 8.42, 5.06], [3.68, 6.55, 9.72], [10.82, 8.54, 5.01], [2.16, 10.96, 4.05], [2.1, 2.39, 8.83], [1.04, 9.25, 2.51], [3.89, 11.45, 1.51], [1.43, 6.21, 10.38], [2.64, 7.68, 1.65], [2.01, 9.94, 6.5], [9.83, 0.59, 3.31], [10.24, 3.37, 0.97], [2.06, 1.43, 0.95], [4.42, 9.47, 8.66], [10.45, 3.58, 6.5], [5.88, 0.03, 2.82], [7.8, 7.03, 4.92], [8.45, 11.44, 1.54], [7.36, 8.74, 2.15], [6.04, 1.95, 7.57], [6.43, 7.37, 10.87], [8.69, 2.51, 4.17], [1.08, 1.76, 4.03], [1.18, 5.66, 1.08], [8.59, 7.89, 9.68], [10.02, 1.06, 8.82], [1.04, 9.93, 11.01], [10.16, 4.94, 8.39], [3.68, 6.41, 4.26], [3.33, 7.29, 6.97], [8.28, 1.37, 7.2], [0.44, 1.8, 6.21], [8.8, 0.16, 10.56], [5.12, 4.15, 3.02], [7.61, 8.95, 7.27], [2.48, 3.67, 4.15], [8.01, 10.88, 6.03], [5.8, 10.8, 5.04], [2.7, 3.73, 1.13], [10.01, 9.11, 0.58], [1.17, 0.83, 10.43], [5.42, 4.83, 0.08], [5.74, 2.29, 9.85], [3.22, 9.58, 0.14], [0.06, 8.07, 9.8], [9.42, 4.73, 4.1], [11.47, 1.64, 2.05], [3.86, 3.54, 9.7], [7.83, 2.84, 0.7]]}}, "density": {"method": "It's an input.", "g_per_cm3": 2.54}, "pressure": {"method": "The static pressure at that density, in r²SCAN+rVV10 by our DFT code.", "known_error": "It was within 1.5 GPa of VASP's in 19 films. It depends on the quench, and isn't a prediction of a deposited film's stress.", "gpa": -3.5}, "thermal_conductivity": {"method": "Calculated by the harmonic theory of Allen and Feldman, in r²SCAN+rVV10 without spin, by our plane-wave PAW DFT code. That relaxed the cell's atoms again at its volume, to 0.003 eV/Å, and found its force constants by perturbation theory, at 500 eV and the k-point (¼, ¼, ¼). They were interpolated to 4×4×4 wavevectors, with the long-ranged forces of the Born charges. A mode's diffusivity sums its couplings to the others by the heat flux, and we gave that sum's delta function a Gaussian's standard deviation of 1.4 meV, which is four spacings of the lower half of the modes. The modes have Bose–Einstein statistics, and the structure is frozen at every temperature. Anharmonicity, the long free paths of sound waves, any electrons' heat and a film's interfaces are left out.", "known_error": "It failed its check, and can read far too low. For 17 films of silicon nitride, silicon and carbon at room temperature, it gave a median 0.7 of the measured value, and 0.4 to 1.0 for eight in ten. It told them apart no better than one constant does. Hydrogenated silicon came out at a third of the measured value, and a bulk diamond-like carbon at under a tenth. Three carbon films read 0.8 to 1.5 at room temperature, and 0.4 to 0.9 at 100 K.", "cautions": ["Some of these results are doubtful; see the notes after them."], "at_300_k_w_per_m_k": 0.96, "along_x_y_and_z_at_300_k_w_per_m_k": [0.96, 0.936, 0.984], "by_temperature_w_per_m_k": {"100 K": 0.473, "150 K": 0.681, "200 K": 0.815, "250 K": 0.902, "300 K": 0.96, "400 K": 1.03, "500 K": 1.07, "600 K": 1.09}, "notes_on_the_results": {"cautions": ["In this cell, halving or doubling the Gaussian changes the value at 300 K by 11%.", "In this cell, halving or doubling the Gaussian changes the value at 100 K by 20%."]}}, "dielectric_response": {"method": "Perturbation theory in r²SCAN+rVV10 by our DFT code, on a shifted 2×2×2 mesh, with the ions' part from the harmonic modes at Γ. One soft mode can dominate that part in a cell.", "known_error": "These weren't checked against measurements, and defect levels in a quenched cell's gap can inflate them. In 16 cells the electronic constant was a median 7% above that of a method in VASP, and the static one 11%.", "electronic_dielectric_constant": 10.7, "static_dielectric_constant": 14.4, "mean_born_charges_e": {"C": -1.89, "N": -3.15, "Si": 1.65}}, "run_times": ["r²SCAN+rVV10 relaxation, perturbation theory with a field and Allen–Feldman sums in our DFT code (103 atoms): 510 s on 16 vCPUs (AMD EPYC)."]}